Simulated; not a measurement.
{"formula": "Hf3O3N2", "space_group": "Cmc2_1", "property": "Seebeck coefficient against doping and temperature", "of": {"carriers": "electrons"}, "method": {"name": "Boltzmann equation at a constant relaxation time, on HSE06's bands with spin–orbit coupling, as our own script fitted them to its levels and r²SCAN's", "program": "The DFT code and BoltzTraP2 26.3.1", "known_error": "In our only tests with gaps over 1 eV in r²SCAN, on three oxides and TiCoSb, whose gaps reach 2.2 eV, it fell short of all 14 measured coefficients, typically by a third. Our checks add no k-points between the lines that a note describes, so a value can occasionally be off by several times what they show, above all where many bands cross near an edge, as in a supercell."}, "notes": ["Each mass is that of one parabolic band with as many electrons and the same conductivity or Seebeck coefficient.", "The values without an axis are for grains of all orientations side by side.", "While one sign of carrier conducts, the coefficient depends on how the relaxation time changes with energy, and not on its length. The second set of values has scattering in proportion to the density of states, which in doped crystals missed measurements by more, nearly always falling short, and sometimes had the wrong sign.", "Doping only moves the Fermi level in the static crystal's bands, which is crude at 10²¹ per cm³. Phonon drag and polarons are left out, and whether the crystal can be so doped or so heated isn't calculated.", "The remaining notes are on the crystal's structure and ground state.", "The gap in r²SCAN is typically 20 to 30% too narrow, by our tests."], "caution": "Some of these results are doubtful; see the notes after them.", "values": {"net_doping_per_cm3": [1e+18, 1e+19, 1e+20, 1e+21], "seebeck_coefficient_microvolt_per_K": {"300 K": [-638, -440, -250, -94], "600 K": [-733, -535, -338, -153], "900 K": [-779, -581, -383, -191]}, "seebeck_coefficient_with_scattering_by_density_of_states_microvolt_per_K": {"300 K": [-563, -366, -183, -60], "600 K": [-670, -472, -278, -110], "900 K": [-724, -526, -330, -145]}, "seebeck_coefficient_by_axis_microvolt_per_K": {"a": {"300 K": [-642, -445, -255, -99], "600 K": [-740, -542, -346, -161], "900 K": [-787, -588, -391, -198]}, "b": {"300 K": [-616, -419, -229, -81], "600 K": [-712, -514, -318, -138], "900 K": [-760, -561, -364, -174]}, "c": {"300 K": [-655, -457, -264, -87], "600 K": [-729, -531, -333, -140], "900 K": [-770, -572, -374, -180]}}, "conductivity_over_relaxation_time_1e18_per_ohm_m_s": {"300 K": [0.019, 0.19, 1.9, 19], "600 K": [0.018, 0.18, 1.8, 18], "900 K": [0.017, 0.17, 1.7, 16]}, "conductivity_over_relaxation_time_by_axis_1e18_per_ohm_m_s": {"a": {"300 K": [0.034, 0.34, 3.5, 37], "600 K": [0.036, 0.36, 3.6, 36], "900 K": [0.034, 0.34, 3.4, 33]}, "b": {"300 K": [0.014, 0.14, 1.4, 11], "600 K": [0.011, 0.11, 1.1, 9.9], "900 K": [0.0096, 0.096, 0.95, 8.6]}, "c": {"300 K": [0.0079, 0.079, 0.83, 9.1], "600 K": [0.0082, 0.082, 0.82, 7.8], "900 K": [0.0073, 0.073, 0.72, 6.7]}}, "fermi_level_above_the_conduction_band_bottom_eV": {"300 K": [-0.12, -0.06, 0.01, 0.12], "600 K": [-0.3, -0.18, -0.06, 0.09], "900 K": [-0.51, -0.33, -0.15, 0.06]}, "conductivity_mass_in_electron_masses": {"300 K": [1.5, 1.5, 1.5, 1.5], "600 K": [1.5, 1.5, 1.5, 1.6], "900 K": [1.7, 1.7, 1.7, 1.7]}, "seebeck_mass_in_electron_masses": {"300 K": [3.1, 3.1, 3.2, 3.3], "600 K": [3.2, 3.2, 3.2, 3.2], "900 K": [3.0, 3.0, 3.0, 3.0]}, "highest_power_factor_over_relaxation_time_1e10_W_per_m_K2_s": {"300 K": 18, "600 K": 42, "900 K": 59}, "doping_at_that_power_factor_per_cm3": {"300 K": 6e+20, "600 K": 1e+21, "900 K": 1e+21}, "seebeck_coefficient_at_that_power_factor_microvolt_per_K": {"300 K": -125, "600 K": -156, "900 K": -191}, "gap_of_these_bands_eV": 4.56}, "structure": {"cell": {"a": 3.939, "b": 10.621, "c": 10.708}, "sites": [["Hf", "4a", 0, 0.1362, 0], ["Hf", "4a", 0, 0.1363, 0.3851], ["Hf", "4a", 0, 0.1847, 0.6949], ["O", "4a", 0, 0.0438, 0.5631], ["O", "4a", 0, 0.2455, 0.2066], ["O", "4a", 0, 0.309, 0.8646], ["N", "4a", 0, 0.0475, 0.8316], ["N", "4a", 0, 0.294, 0.5213]], "relaxed_in": "r²SCAN", "starting_structure": "a calculated one from the Alexandria database"}, "ground_state": {"method": "r²SCAN", "program": "dft", "energy_above_hull_meV_per_atom": 89, "magnetic_order": "none"}, "notes_on_the_results": {"notes": ["The bands are r²SCAN's, corrected by a fit to HSE06's own levels at 41 k-points. Near the edges the fit misses a point that is left out of it by about 4 meV, on average.", "The bands have a gap of 4.56 eV, against a gap of 3.71 eV in r²SCAN with spin–orbit coupling.", "Within 0.3 eV of their bottom, the conduction bands have minima at the zone-boundary point k = (0, 1, 0) (one valley), at a point near k = (0.5, 0, 0) (2 valleys, in one spin–orbit branch, 0.03 eV higher), at a point near k = (0.5, 0, 0) (2 valleys, in one spin–orbit branch, 0.06 eV higher), at the zone-boundary point k = (0, 1, 0.5) (one valley, in one spin–orbit branch, 0.06 eV higher) and further off at other points. Here k is in the reciprocal axes of the conventional cell. Valleys with a barrier of under 15 meV between them count as one. Where the coupling parts the spins, a valley that is named for a point may lie beside it. Where two bands cross, the interpolation can make the crossing look like a valley.", "The sums count the calculated bands' states within 1.2 eV of the band edges, with BoltzTraP2's limit on the Fermi function's argument (fd._FD_XMAX) set to 60. For the second set, our script finds the mean squared velocity at each energy in bins of 0.005 meV, on up to eight randomly shifted k-meshes.", "BoltzTraP2 interpolated the bands from 446 k-points that symmetry leaves distinct, and misses further points near the edges by about 1 meV. The crystal's lattice planes lie up to 10.7 Å apart, so each k-point near a band edge was put on a line of 12 across the zone, at right angles to those planes. As a check, the sums were repeated with lines of half as many, and with a Fourier series that is smoother from one line to the next, each time with other random shifts. That changes the given tables of Seebeck coefficients and conductivities by 5% or less, with a coefficient's size taken as at least 86 μV/K and at most 500.", "The highest power factor is sought among the dopings of 10¹⁷ to 10²¹ per cm³ that give the coefficient the carriers' own sign, and leave the Fermi level within 0.5 eV of the gap. At 900 K it is still rising at one of those limits.", "The remaining notes are on the crystal's structure and ground state.", "The crystal lies 89 meV per atom above another structure of this formula, one from our own calculations in space group Cmc2_1 too but with its atoms arranged differently."]}, "run_times": {"this_property": ["r²SCAN+SOC single point with band energies, 7 runs (16 atoms, 48 k-points): from 15 s (bands at 4 k-points) to 63 s (bands at 55 k-points) on 16 vCPUs (Intel Xeon), summing to 5.3 min.", "Gaussian-process model of a hybrid's correction to the bands, 3 runs: 2 s each on 4 vCPUs (Intel Xeon), summing to 6 s.", "HSE06+SOC single point with band energies, 5 runs (16 atoms, 24 k-points, bands at 6 k-points, light settings): 2.7 to 7.1 min each on 32 vCPUs (Intel Xeon), summing to 21 min.", "r²SCAN+SOC single point with band energies, 4 runs (16 atoms, 48 k-points): from 62 s (bands at 70 k-points) to 75 s (bands at 69 k-points) on 16 vCPUs (Intel Xeon), summing to 4.5 min.", "BoltzTraP2, band interpolation and Boltzmann transport, 3 runs (16 atoms, 24 bands): from 46 s (446 irreducible k-points) to 64 s (247 irreducible k-points) on 4 vCPUs (Intel Xeon), summing to 2.7 min.", "BoltzTraP2, band interpolation and search for valleys (16 atoms, 24 bands, 173 irreducible k-points): 3 s on 4 vCPUs (Intel Xeon).", "Together these used 14 vCPU-hours."]}}